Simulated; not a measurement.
{"material": "amorphous Al₇₅Si₂₅ oxide", "nominal_atomic_percent": {"Al": 28.57, "O": 61.9, "Si": 9.52}, "how_its_cells_were_made": "The learned potential PET-MAD-S 1.6 cooled 6 melts of about 98 atoms (starting temperature 3600 to 4400 K) at 78 to 96 K/ps, with its pressure corrected to DFT's, to 45% of their starting temperature, and then to 300 K in a few ps. VASP, in r²SCAN+rVV10 without spin, then relaxed each glass's atoms and volume at 0 K. Springs kept the hot anions from pairing. So fast a quench leaves more disorder than a real glass has, and the composition may really crystallise or unmix.", "cell": "Number 6 of 6. One cell's values scatter about the glass's.", "atoms_in_the_cell": {"Al": 28, "O": 60, "Si": 9}, "structure": {"method": "A learned potential's quench, last relaxed in r²SCAN+rVV10 by our DFT code.", "cubic_cell_side_angstrom": 10.484, "positions_angstrom": {"Al": [[9.4, 1.64, 2.05], [4.57, 2.11, 0.62], [2.04, 8.1, 1.58], [7.05, 3.04, 2.54], [6.21, 1.8, 5.21], [8.83, 0.68, 9.51], [2.5, 1.22, 5.45], [8.4, 6.23, 6.53], [3.94, 6.54, 4.5], [3.96, 9.68, 9.5], [5.94, 8.15, 2.51], [4.99, 5.1, 1.94], [1.98, 3.07, 8.25], [5.77, 7.45, 7.87], [3.04, 9.04, 4.17], [4.83, 4.45, 9.44], [2.44, 8.14, 6.97], [9.91, 0.79, 4.65], [0.65, 6.05, 8.17], [9.6, 4.56, 1.04], [5.0, 9.68, 6.48], [6.85, 2.32, 8.64], [7.67, 9.59, 6.0], [6.6, 0.36, 0.66], [3.59, 5.45, 7.31], [4.42, 1.79, 7.78], [0.59, 10.17, 2.09], [9.71, 3.34, 7.53]], "O": [[9.67, 5.83, 2.21], [6.02, 2.2, 6.99], [2.24, 9.16, 8.81], [1.7, 2.03, 9.58], [7.17, 7.31, 3.36], [6.11, 1.88, 1.55], [3.37, 4.97, 5.64], [4.39, 8.08, 3.46], [8.54, 4.61, 7.46], [8.78, 2.22, 8.52], [2.25, 6.49, 7.63], [6.71, 4.12, 9.19], [8.67, 8.07, 5.93], [0.08, 2.99, 6.06], [5.15, 5.77, 7.94], [4.43, 0.06, 7.95], [3.58, 10.28, 5.32], [4.64, 2.64, 4.71], [0.02, 7.45, 4.2], [8.81, 0.37, 5.88], [3.8, 4.96, 3.28], [6.48, 4.74, 2.9], [9.65, 0.06, 3.03], [3.83, 5.87, 10.1], [8.95, 5.23, 10.03], [2.01, 9.41, 2.81], [5.0, 2.47, 9.29], [5.18, 8.17, 9.44], [10.12, 2.41, 3.67], [0.68, 3.8, 0.83], [5.56, 6.14, 4.99], [8.53, 0.75, 0.77], [8.07, 5.44, 5.03], [2.99, 2.38, 1.35], [4.23, 8.12, 6.97], [7.49, 6.63, 8.14], [5.37, 6.77, 1.39], [0.3, 7.38, 9.23], [2.64, 7.59, 5.13], [7.03, 0.68, 9.35], [0.63, 4.24, 8.24], [10.21, 6.36, 6.66], [2.8, 2.0, 7.01], [3.4, 4.04, 8.33], [1.69, 6.64, 2.37], [3.41, 8.35, 0.57], [4.6, 0.34, 0.18], [6.18, 0.01, 5.35], [0.8, 9.03, 0.68], [0.83, 8.72, 6.55], [1.09, 0.49, 4.93], [0.6, 1.3, 1.36], [10.07, 10.03, 9.07], [4.96, 3.96, 0.71], [8.59, 3.23, 1.68], [2.19, 2.89, 4.48], [0.69, 4.91, 4.16], [6.53, 8.85, 7.1], [6.47, 9.4, 1.54], [7.36, 2.28, 4.05]], "Si": [[0.36, 6.21, 3.2], [7.88, 5.19, 8.86], [3.59, 3.82, 4.49], [0.55, 3.38, 4.56], [6.89, 5.92, 4.09], [1.55, 2.46, 0.66], [4.45, 7.23, 0.09], [10.3, 7.78, 5.76], [0.69, 8.93, 9.46]]}}, "density": {"method": "The volume that VASP's r²SCAN+rVV10 gave after the learned potential's quench.", "known_error": "It was 4% from the measured density (root mean square) in 45 oxide glasses and dense films.", "g_per_cm3": 2.84}, "thermal_conductivity": {"method": "Calculated by the harmonic theory of Allen and Feldman, in r²SCAN+rVV10 without spin, by our plane-wave PAW DFT code. That relaxed the cell's atoms again at its volume, to 0.003 eV/Å, and found its force constants by perturbation theory, at 500 eV and Γ. They were interpolated to 4×4×4 wavevectors, with the long-ranged forces of the Born charges. A mode's diffusivity sums its couplings to the others by the heat flux, and we gave that sum's delta function a Gaussian's standard deviation of 1.6 meV, which is four spacings of the lower half of the modes. The modes have Bose–Einstein statistics, and the structure is frozen at every temperature. Anharmonicity, the long free paths of sound waves, any electrons' heat and a film's interfaces are left out.", "known_error": "It usually reads low, and it failed its check on films. For about 55 bulk oxide glasses at room temperature, it gave a median 0.8 of the measured value, and 0.65 to 1.1 for eight in ten. About a quarter of those were measured as diffusivities, which we multiplied by our own heat capacities. For 19 oxide and nitride films the median was 0.8 too, but that range was 0.5 to 1.6, and it predicted the changes between one laboratory's films no better than assuming none. In–Zn and In–Ga–Zn oxides read 0.45 to 0.75, and no oxide of Hf or Zr could be checked. Other temperatures are nearly unchecked, and the cold values can be much lower still, as Si₃N₄'s was at 100 K.", "at_300_k_w_per_m_k": 1.22, "along_x_y_and_z_at_300_k_w_per_m_k": [1.23, 1.25, 1.17], "by_temperature_w_per_m_k": {"100 K": 0.501, "150 K": 0.765, "200 K": 0.963, "250 K": 1.11, "300 K": 1.22, "400 K": 1.36, "500 K": 1.44, "600 K": 1.5}}, "dielectric_response": {"method": "Perturbation theory in r²SCAN+rVV10 by our DFT code, on a shifted 2×2×2 mesh, with the ions' part from the harmonic modes at Γ. One soft mode can dominate that part in a cell.", "known_error": "These weren't themselves checked against measurements. In 356 oxide cells both constants were a median 2% above those of a method in VASP, whose static constant erred by about 25% against measured oxides. That one was 1.6 to 1.8 times too high for five of nine films with much La or Zr, and only 0.4 to 0.6 of the four highest measured constants, those of Nb₂O₅, SrTa₂O₆, LaLuO₃ and a bismuth borate.", "electronic_dielectric_constant": 2.61, "static_dielectric_constant": 6.72, "mean_born_charges_e": {"Al": 2.73, "O": -1.74, "Si": 3.12}}, "run_times": ["r²SCAN+rVV10 relaxation, perturbation theory with a field and Allen–Feldman sums in our DFT code (97 atoms): 342 s on 16 vCPUs (AMD EPYC)."]}